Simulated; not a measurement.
{"formula": "Y3Pd3InAl2", "space_group": "Amm2", "property": "surface energy and work function", "of": {"face": "(0 1 0)", "terminations": ["Al, with Pd at 0.63 Å beneath it as cut", "YPdIn, with Al at 1.52 Å beneath it as cut"]}, "method": {"name": "r²SCAN on a slab", "program": "dft", "known_error": "In our r²SCAN tests, work functions were 0.2 eV too low on average and up to 0.7 (37 faces of 16 crystals), and five elements' mean surface energies within 21% of measurement; compounds' are untested."}, "notes": ["The surface stress is rough: in our test on one face of a metal, it went from 0.8 to 1.9 N/m with the mesh and the thickness.", "The cut breaks 10.2 Y–Pd (2.99 to 3.13 Å), 6.8 Pd–Al (2.60 Å), 6.8 Y–Al (3.29 Å), 6.8 Y–In (3.30 Å), 3.4 Al–Al (3.04 Å), 3.4 In–Al (3.13 Å) and 3.4 Pd–In (2.90 Å) bonds per nm², for the two new faces together.", "The slab's two sides differ, so its energy and stress are their means, and any pair of numbers is in the order of the terminations.", "The slab is bare and stoichiometric. A learned potential (PET-OMat) chose its cut and starting positions, from which r²SCAN relaxed it, with its middle held. A reconstruction may have been missed, and no other thickness was tried."], "structure": {"cell": {"a": 3.949, "b": 12.589, "c": 7.431}, "sites": [["Y", "2a", 0, 0, 0], ["Y", "4d", 0, 0.2087, 0.3821], ["Pd", "2a", 0, 0, 0.6106], ["Pd", "4e", 0.5, 0.1713, 0.082], ["In", "2b", 0.5, 0, 0.3436], ["Al", "4e", 0.5, 0.1208, 0.7114]], "relaxed_in": "r²SCAN", "starting_structure": "a calculated one, made by putting other elements into a structure from the Materials Project or the Crystallography Open Database and relaxing it with the learned potential PET-OMat", "slab": {"atoms": 18, "thickness_A": 12.6, "surface_cell": {"a": 3.95, "b": 7.43, "gamma": 90.0}}}, "values": {"mean_surface_energy_J_per_m2": 1.41, "work_function_eV": [4.01, 3.72], "mean_tensile_surface_stress_averaged_over_directions_N_per_m": 0.9, "outer_atoms_move_out_from_slab_middle_A": [{"Al": -0.24}, {"Y": -0.08, "Pd": -0.26, "In": 0.21}]}, "ground_state": {"method": "r²SCAN", "program": "dft", "energy_above_hull_meV_per_atom": 12, "magnetic_order": "none"}, "notes_on_the_results": {"notes": ["Another cut of this face gives 1.37 J/m², as the mean of its two sides.", "Another cut of this face gives 1.47 J/m²."]}, "run_times": {"this_property": ["The learned potential PET-OMat, first guess at the structure, which DFT may not use (9 atoms): 7 s on 4 vCPUs (Intel Xeon).", "The learned potential PET-OMat, screening and relaxations of candidate slabs, 3 runs (at most 112 atoms): from 40 s (1 face) to 4.2 min (12 faces) on 16 vCPUs, summing to 5.5 min.", "r²SCAN relaxation in a fixed cell, 6 runs (cell with vacuum, 5 steps): from 20 s (18 atoms, 50 k-points) to 95 s (36 atoms, 30 k-points) on 16 vCPUs, summing to 4.3 min.", "r²SCAN single point, 11 runs: from 19 s (9 atoms, 1,232 k-points) to 1.9 min (18 atoms, 112 k-points, cell with vacuum) on 16 vCPUs, summing to 11 min.", "Together these used 5.5 vCPU-hours.", "These runs were for 6 cuts of its faces together."]}}